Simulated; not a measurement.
{"defect": "Mo in place of Al", "place": "9.5 Å from the electrode's outer plane at interface 2, in the amorphous Al₂O₃", "stack": "amorphous Al₂O₃ between Mo(110) electrodes with 6.2 more O per nm²", "series": ["Mo in place of the oxide's cation, in a stack of amorphous Al₂O₃ between Mo(110) electrodes with 6.2 more O per nm², by its depth", "Impurities in place of the oxide's cation in the middle of the oxide, in a stack of amorphous Al₂O₃ between Mo(110) electrodes with 6.2 more O per nm², by the element", "Mo in place of the oxide's cation in the middle of the oxide, for amorphous Al₂O₃ between electrodes, by the electrode"], "model": "The clean cell has 259 atoms and an area of 112 Å², with sides of 10.3 and 10.9 Å. It repeats the electrode and the oxide with no vacuum, so it's a shorted capacitor with two interfaces, whose outer planes of metal are 19.3 Å apart. The electrode is 5 atomic planes of bcc Mo(110). It has r²SCAN's lattice. The oxide has 7 O atoms beyond its formula for each interface. So thin a glass lies partly in layers along the electrodes. The learned potential PET-MAD melted the oxide and cooled it over 19 ps to its bulk's density, with springs that kept the electrode whole and the layers from mixing. r²SCAN took one of 3 such stacks, in which less space charge was frozen than in the lowest, tried 14 local disturbances on it (none of the last round lowered it by over 0.06 eV), and relaxed its atoms and period. It is one model, and a real interface has many structures. A barrier comes from a straight line through the oxide's inner potentials, extended towards the metal, though in a glass they can bend. ", "method": "Plane-wave PAW DFT, with waves that fade out about a cutoff of 510 eV and end at 561, a shifted 2×2×1 k-mesh and 0.2 eV of Gaussian smearing, extrapolated to none. The meta-GGA r²SCAN and the screened hybrid HSE06 each relaxed all the atoms, and the meta-GGA LAK is a single point on r²SCAN's structures. Each functional's last run had a search for lower electronic states, and a free spin unless a note says otherwise. A hybrid gives the oxide the widest gap of these, and is the least suited to the metal. The learned potential PET-MAD relaxed 12 starts at this site. r²SCAN relaxed 4 of the resulting forms, and then the lowest with its ions moved as for a higher and a lower charge. HSE06 began from r²SCAN's lowest, from any near rival of another charge, and with those moves if a level lay near the Fermi level. Before r²SCAN's lowest form was chosen, another learned potential relaxed 64 distortions of the best so far, and r²SCAN relaxed 1 of the new forms that it gave. The lattice is the clean stack's. Every formation energy includes r²SCAN's step to a 4×4×1 mesh, which is −0.04 eV. The oxide's band edges are its bulk's in the same functional, lined up by the potential at its inner atoms. A glass's lie in the tails of its bands. The cell is neutral, so any charge on the defect comes from the electrodes, whose Fermi level sets it. Every value is for this cell's 8.9 × 10¹³ defects per cm², with no correction to a lone defect. Inside the oxide that density favours smaller charges, lowers a positive defect's levels and raises a negative one's. No value has vibrations or temperature.", "known_errors": "Against 10 measured barriers for electrons, in stacks with stoichiometric interfaces, HSE06 was 1.34 eV off on average (42% of their size), mostly too low. That failed our check, as it did no better between like cases than predicting no change. Against 8 measured barriers for electrons, in stacks with oxidised interfaces, HSE06 was 0.80 eV off on average (25% of their size), mostly too low. That failed our check, as it did no better between like cases than predicting no change. A defect's shift of the barrier had the measured sign in 9 of 9 cases in HSE06, as a median over sites, though 7 of those medians were under 0.1 eV. No formation energy or size of a shift was checked. Where this model's barriers differ from a real gate's, a defect inside the oxide can take another charge there, and its energy differs by about its charge times that. In r²SCAN, doubling the cell's area (at one k-point) lowered the formation energies of charged defects inside the oxide by 0.07 to 0.21 eV in HfO₂ (four cases, averaging 3.5% of their mean size) and by 0.4 to 0.5 eV in SiO₂ (three, 23%). It moved two in amorphous Al₂O₃ by −0.1 and +0.7 eV, the second of which had rebuilt the small cell's glass, and two at an interface by up to 0.06 eV. A harder search, from other random starts, agreed within 0.02 eV in 22 of 23 sampled cases, and lowered one O vacancy in a glass by 1.4 eV (23%). Both used only PET-MAD. Further starts from another learned potential lowered 5 of 50 cases by over 0.1 eV, by a median of 0.4 eV (19%) and up to 4.8, and the method says whether this case had those. No search annealed, so a lower form can still be missed, above all in a glass.", "notes": ["In HSE06 and r²SCAN the bonding also changed over 5 Å from the defect (8 bonds), which is particular to this model, and the bands' shifts include that dipole. Atoms there moved by up to 1.1 Å, so in another cell the energy could differ by half an eV or more."], "conventions": "A formation energy exchanges atoms with bcc Mo and fcc Al. A solid element has its r²SCAN structure and no spin, and a hybrid's energy for a metal is a doubtful zero. Edges and peaks count from the Fermi level, and the near atoms' places from the defect, with z rising through the oxide from interface 1 to 2. The barrier runs from the Fermi level to the oxide's conduction edge, and HSE06's is for its own relaxed stack. The bands' shift fades towards a far electrode because the two are shorted. A peak is one in the density of Kohn–Sham states on the oxide's atoms near the defect, between −5 and +2.8 eV, and isn't a charge transition level. An orbital of both spins that lay wholly on those atoms would count as two states. The defect's charge state counts from the clean site, and is inferred from the count of electrons, the spin and the electrode's gain of Bader electrons, where those agree. Other charge states are given if they were found within 0.7 eV in r²SCAN, or 0.35 in HSE06. The electrode's gain is a tenth to four fifths of the charge, since the oxide's polarisation offsets part of it, and its outer layer can take part.", "the_site_in_the_clean_stack_in_r²SCAN": [{"atom": "Al119", "bonds_angstrom": ["O 1.71", "O 1.77", "O 1.77", "O 1.79"], "bader_charge": 2.57}], "formation_energy_eV": {"HSE06": 5.19, "LAK": 5.45, "r²SCAN": 5.63}, "inferred_charge_state": {"HSE06": "0", "LAK": "0", "r²SCAN": "0"}, "electron_barrier_of_the_clean_interface_eV": {"HSE06": 1.6, "LAK": 1.44, "r²SCAN": 1.4}, "agreement_of_the_functionals": {"formation_energy": "the same sign in all, with a spread of 0.44 eV, or 8% of its mean size"}, "relaxed_structure": {"HSE06": {"bonds_angstrom": {"Mo260": {"O208": 1.91, "O137": 2.03, "O219": 2.03, "O82": 2.04, "O139": 2.27}}, "new_bonds_between_host_atoms_angstrom": {"Mo2–O153": 2.49, "Mo8–O203": 2.35, "Mo9–O203": 2.44, "O104–Al176": 1.98, "O117–Al192": 1.94, "Al132–O151": 1.79, "Al186–O190": 1.79}, "broken_bonds_angstrom": {"Mo4–O156": 3.12, "Mo72–O163": 2.96, "Mo80–O165": 3.1, "O117–Al132": 3.89, "Al123–O190": 3.18, "O151–Al204": 2.72, "Al186–O206": 2.8, "Al194–O233": 2.79, "O203–Al229": 3.02}, "largest_move_of_a_host_atom_angstrom": {"within 5 Å": 1.45, "beyond": 1.14}, "near_atoms_angstrom": {"Mo260": [0.0, 0.0, 0.0], "O208": [1.1, 0.48, 1.49], "O137": [1.06, -1.73, 0.1], "O219": [-0.98, 0.88, -1.55], "O82": [-1.17, -1.15, 1.23], "O139": [1.68, 0.48, -1.44], "Al132": [1.76, -1.35, -1.46], "Al148": [0.07, -2.41, 1.6], "Al204": [0.23, 1.25, -2.75], "Al207": [-2.67, 1.12, -1.14], "O151": [0.65, -1.44, -2.86], "O206": [-3.34, -0.24, -0.41], "O102": [-2.5, 2.27, 0.23], "O244": [-0.41, 2.71, 2.01], "Al228": [2.38, -0.42, 2.41], "Al170": [1.28, 2.07, 2.4], "O98": [-1.97, -2.35, -1.83]}}, "r²SCAN": {"bonds_angstrom": {"Mo260": {"O208": 1.92, "O219": 2.03, "O82": 2.04, "O137": 2.05, "O139": 2.28}}, "new_bonds_between_host_atoms_angstrom": {"Mo2–O153": 2.46, "Mo8–O203": 2.38, "Mo9–O203": 2.48, "O104–Al176": 1.99, "O117–Al192": 1.94, "Al132–O151": 1.79, "Al186–O190": 1.8}, "broken_bonds_angstrom": {"Mo72–O163": 2.88, "Mo80–O165": 3.06, "O117–Al132": 3.85, "Al123–O190": 3.18, "O151–Al204": 2.7, "Al186–O206": 2.76, "Al194–O233": 2.74, "O203–Al229": 3.02}, "largest_move_of_a_host_atom_angstrom": {"within 5 Å": 1.46, "beyond": 1.1}}}, "other_minima_without_the_electronic_search": {"r²SCAN": [{"eV_higher": 0.07, "bonded_to": "five O", "spin_in_the_oxide_muB": 2.9}, {"eV_higher": 0.95, "bonded_to": "four O and one Al", "spin_in_the_oxide_muB": 1.0}]}, "electrons": {"HSE06": {"oxide_edges_nearest_the_defect_in_the_clean_stack_eV": {"valence": -3.79, "conduction": 1.64}, "those_edges_as_the_layer_of_defects_shifts_them_eV": {"valence": -4.0, "conduction": 1.43}, "peaks_that_it_adds_in_that_gap": [{"eV": -2.35, "state": "filled", "states_on_the_near_atoms": 1.0, "mostly_on": ["Mo260"]}, {"eV": -1.93, "state": "filled", "states_on_the_near_atoms": 1.0, "mostly_on": ["Mo260", "O208"]}, {"eV": -1.21, "state": "filled", "states_on_the_near_atoms": 1.0, "mostly_on": ["Mo260", "O208"]}], "bader_electrons_gained_by_the_electrode": 0.02, "bader_charges": {"Mo260": 1.85, "O208": -1.49, "O137": -1.53, "O219": -1.61, "O82": -1.57, "O139": -1.66}, "their_changes_from_the_clean_stack": {"O208": 0.23, "O137": 0.18, "O219": 0.11, "O82": 0.15, "O139": 0.06}, "spin_on_the_near_atoms_muB": 2.91, "shift_of_the_oxide's_bands_eV_by_distance_from_that_interface": {"4 Å": 0.11, "6 Å": 0.05, "10 Å": -0.2, "13 Å": -0.25, "16 Å": -0.08}}, "LAK": {"oxide_edges_nearest_the_defect_in_the_clean_stack_eV": {"valence": -3.01, "conduction": 1.47}, "those_edges_as_the_layer_of_defects_shifts_them_eV": {"valence": -3.23, "conduction": 1.25}, "peaks_that_it_adds_in_that_gap": [{"eV": -1.79, "state": "filled", "states_on_the_near_atoms": 1.0, "mostly_on": ["Mo260"]}, {"eV": -1.38, "state": "filled", "states_on_the_near_atoms": 1.0, "mostly_on": ["Mo260", "O208"]}, {"eV": -0.67, "state": "filled", "states_on_the_near_atoms": 1.0, "mostly_on": ["Mo260", "O208"]}], "bader_electrons_gained_by_the_electrode": -0.01, "bader_charges": {"Mo260": 1.84, "O208": -1.48, "O219": -1.61, "O82": -1.58, "O137": -1.54, "O139": -1.67}, "their_changes_from_the_clean_stack": {"O208": 0.24, "O219": 0.12, "O82": 0.15, "O137": 0.19, "O139": 0.06}, "spin_on_the_near_atoms_muB": 2.91, "shift_of_the_oxide's_bands_eV_by_distance_from_that_interface": {"4 Å": 0.06, "6 Å": 0.02, "10 Å": -0.21, "13 Å": -0.26, "16 Å": -0.09}}, "r²SCAN": {"oxide_edges_nearest_the_defect_in_the_clean_stack_eV": {"valence": -2.95, "conduction": 1.43}, "those_edges_as_the_layer_of_defects_shifts_them_eV": {"valence": -3.16, "conduction": 1.21}, "peaks_that_it_adds_in_that_gap": [{"eV": -1.61, "state": "filled", "states_on_the_near_atoms": 1.0, "mostly_on": ["Mo260"]}, {"eV": -1.22, "state": "filled", "states_on_the_near_atoms": 1.0, "mostly_on": ["Mo260", "O208"]}, {"eV": -0.53, "state": "filled", "states_on_the_near_atoms": 1.0, "mostly_on": ["Mo260", "O208"]}], "bader_electrons_gained_by_the_electrode": -0.02, "bader_charges": {"Mo260": 1.8, "O208": -1.47, "O219": -1.6, "O82": -1.57, "O137": -1.53, "O139": -1.66}, "their_changes_from_the_clean_stack": {"O208": 0.25, "O219": 0.13, "O82": 0.16, "O137": 0.19, "O139": 0.06}, "spin_on_the_near_atoms_muB": 2.9, "shift_of_the_oxide's_bands_eV_by_distance_from_that_interface": {"4 Å": 0.06, "6 Å": 0.02, "10 Å": -0.19, "13 Å": -0.25, "16 Å": -0.09}}}, "run_times": ["search of the defect's forms with the learned potential PET-MAD (259 atoms): 185 s on 16 vCPUs (AMD EPYC).", "relaxation with r²SCAN, 9 runs (259 atoms): 69 to 3,794 s each on 16 vCPUs (AMD EPYC, Intel Xeon).", "single point with r²SCAN, 3 runs (259 atoms): 315 to 870 s each on 16 vCPUs (AMD EPYC, Intel Xeon).", "relaxations with a learned potential, and not DFT (259 atoms): 17 s on one shared H100.", "single point with r²SCAN (259 atoms): 532 s on 32 vCPUs (Intel Xeon).", "single point with HSE06 (259 atoms): 155 s on one H200.", "relaxation with HSE06, 4 runs (259 atoms): 33 to 96 s each on one H100.", "single point with HSE06, 2 runs (259 atoms): 148 to 163 s each on one H100.", "single point with LAK, 2 runs (259 atoms): 894 to 994 s each on 16 vCPUs (AMD EPYC, Intel Xeon)."]}